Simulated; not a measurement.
{"property": "hyperfine couplings of a paramagnetic defect, as ESR and ENDOR would see them", "host": "germanium", "formula": "Ge", "defect": "an interstitial Ge", "symbol": "Ge_i", "charge": 1, "spin_S": "1/2", "method": "Every coupling is calculated by DFT, and not measured, in the plane-wave PAW program VASP 6.6.1 (a patched build), with the tensors as in Szász, Hornos, Marsman and Gali (Phys. Rev. B 88, 075202). Each is under its method's name: the screened hybrid HSE06; DD-PBE0, an unscreened hybrid with a share of 1/ε∞ = 0.065 of exact exchange (with ε∞ from HSE06 in our DFT code); the meta-GGA r²SCAN; or the GGA PBEsol. With less exact exchange a trapped carrier tends to spread further. The cell has 216 sites, on the measured lattice (at 298 K, doi:10.1107/S0021889875010965), with one mean-value k-point, a cutoff of 280 eV and the PAW files Ge_GW. The starting structure and the spin came from an earlier search over sites, shapes and spins, in r²SCAN and HSE06 in our DFT code. HSE06 relaxed it at that spin, aiming at forces under 0.05 eV/Å. Each method was then made self-consistent at that one structure and spin, from HSE06's orbitals. To show the one k-point's error, which is probably smaller in the hybrids, PBEsol was also run on a 2×2×2 Monkhorst–Pack mesh. It leaves out the frozen core's polarisation at Ge. No quadrupole coupling is given for Ge, as the field gradient there depends too much on the PAW file or on spin–orbit coupling. The calculation is scalar-relativistic, with no spin–orbit coupling, and so has no g shift and no orbital term. It has no vibrations either. Nuclear spins, moments and abundances are from EasySpin's table, after Stone (IAEA INDC(NDS)-0658 and 0650).", "lab_check": "For nuclei other than transition-metal guests' own, the method passed its check against 73 measured couplings of 45 centres: HSE06's median error in a coupling's size was 7%, with 65 within 30%. DD-PBE0's was 7%, r²SCAN's 10% and PBEsol's 19%. HSE06's median error in 16 measured quadrupole couplings' sizes was 8%, and 58 of 71 centres had the point group of their source's model. Signs weren't checked, and many of the measured values were read from abstracts or from others' tables. Another 8 measured centres have no finished calculation.", "known_error": "In tests in HSE06 on a few centres, the largest coupling of the atom with the most spin changed by up to 7% in a cell twice as large (5 centres, in SiC, AlN, Si₃N₄ and HfO₂), by up to 3% with a higher cutoff and finer grids (9 centres), and by under 1% when relaxed further (10). In the first two of those tests, weaker couplings changed by up to 11% and 6%. All of those were at the Γ point. For five more centres in smaller cells of InGaZnO₄, In₂O₃ and ZnO, three of them at a mean-value point, the higher cutoff and finer grids changed none by over 4%. In narrower gaps the spin reaches further, and the errors are larger: for Se⁺ in Si, in PBEsol, 512 sites on a mesh changed the nearest Si's coupling by about 20%, and a weaker one by over a factor of two. Each PAW file was tested on a few small radicals or free ions, against all-electron X2C in PySCF in the same functional, with the coupling's operator by our own code. Each isotope below has VASP's error in a for the worst test with s-like spin, and for the worst with pure p or d spin, whose a comes from polarisation alone, where there was such a test. Those errors are percentages of the all-electron HSE06 value, and a positive one lies on the side away from zero. With p or d spin, much of r²SCAN's and PBEsol's difference from HSE06 in a is this error in the core's treatment, so b and the atoms' spins compare the functionals more fairly. The field gradients weren't tested in that way. Quadrupole couplings of B, Zn, Ga, Ge and In may be somewhat off. Searching 47 defects again, with three times the random moves, found a state that was over 0.1 eV lower at 5 of their 154 stable charges (3%), all in oxides.", "definitions": "Couplings are for H = S·A·I, with the state's whole spin S, and include the sign of the isotope's magnetic moment. The isotropic part a is the contact term. The axial part b is half of the dipolar principal value of largest size, so an axial tensor has a + 2b along its axis and a − b across it. At g = 2, 28.0 MHz splits a line by 1 mT. Vzz is the electric field gradient's principal value of largest size, and η is |Vxx − Vyy|/|Vzz|. In the methods other than HSE06, b and Vzz are from the principal values whose axes lie nearest to HSE06's. An atom's spin is the net spin, in electrons, of all the space that is nearer to it than to any other atom, so a vacancy's is shared among its neighbours. The parts by angular momentum are those within its PAW sphere, which misses much of a diffuse orbital and can take in some of a neighbour's. Places are in Å from the defect's middle. They and the axes are in the Cartesian frame of the primitive cell below. A small v is a vacancy.", "notes": ["In the search this charge was never the lowest, at any Fermi level in the gap, so it would be seen only out of equilibrium, as after light or irradiation."], "structure_in_HSE06": {"in_words": "One Ge lies between the sites, with 4 Ge at 2.41 to 2.55 Å. One Ge lies between the sites, with 7 Ge at 2.47 to 2.89 Å. A 4-fold site of Ge is empty, 1.01 Å from the Ge and 1.78 Å from the Ge. Those two atoms are 2.49 Å apart. A host's atom between the sites, with an empty site beside it, has sometimes just swung aside, with its bonds whole.", "atoms_as_element_x_y_z_spin": ["Ge -0.79 0.79 0.01 0.39", "Ge 0.94 -0.95 0.43 0.06", "Ge -1.71 1.71 -2.01 0.05", "Ge 1.36 -1.37 -1.96 0.07", "Ge 1.33 1.72 1.09 0.00", "Ge -1.71 -1.33 1.08 0.00", "Ge 2.82 -2.81 -0.54 0.04", "Ge -0.13 -2.73 2.42 0.01", "Ge 2.74 0.14 2.42 0.01", "Ge 1.30 -4.13 0.95 0.01", "Ge 4.13 -1.30 0.95 0.01", "Ge -3.06 3.07 -0.48 0.01", "Ge -3.05 0.20 2.46 0.02", "Ge -0.19 3.06 2.46 0.02", "Ge 1.27 -1.26 3.83 0.00"]}, "spin_on_all_atoms_by_element": {"HSE06": {"Ge": 1.0}, "DD-PBE0": {"Ge": 1.0}, "r²SCAN": {"Ge": 1.0}, "PBEsol": {"Ge": 1.0}, "PBEsol on the mesh": {"Ge": 1.0}}, "isotopes": {"⁷³Ge": {"I": "9/2", "γ/2π_MHz/T": -1.49, "Q_barn": -0.19, "natural_abundance_percent": 7.73, "tests_on_radicals": {"with s-like spin": {"all_electron_a_in_HSE06_MHz": -209, "VASP's_error_percent": {"HSE06": 1, "r²SCAN": -2, "PBEsol": 1}}, "with pure p spin": {"all_electron_a_in_HSE06_MHz": -60.2, "VASP's_error_percent": {"HSE06": -3, "r²SCAN": -14, "PBEsol": 0}}, "VASP's_error_in_b_in_HSE06_percent": 1}}}, "about_the_shells": "No symmetry was imposed on the runs. The approximate point group has those of the crystal's operations that keep the nearby atoms within 0.07 Å (0.2 Å in a flexible network, if its bonds match), and the main spins and their couplings within 15%, in HSE06 or on a mesh if one was run. Spins and tensors are averaged over it, since the supercell and its k-point often have less symmetry than the defect. Where they split like nuclei by more than that, the group found is too low. A shell is the nuclei of one element that lie about as far from the defect's middle and whose principal values match within about 5% of the largest, by symmetry or by chance. Its values are their mean, and its place, neighbours and axis are those of one of them. Only the defect's own atoms, those with the most spin and the most strongly coupled are given, and none that lies nearly as close to the defect's image in the next cell. The values are for one frozen structure, whose spin can be gathered on fewer atoms than ESR finds. A real centre that hops or tunnels between like distortions shows their average, and one on another of the host's sites may differ.", "approximate_point_group": "Cs", "shells": [{"nucleus": "⁷³Ge", "count": 1, "role": "the defect's own and the one with the most spin in HSE06", "place_Å": "-0.79 0.79 0.01", "neighbours": "4 Ge at 2.41 to 2.55 Å", "spin_on_each_atom": {"HSE06": 0.393, "DD-PBE0": 0.339, "r²SCAN": 0.38, "PBEsol": 0.284, "PBEsol on the mesh": 0.295}, "spin_in_its_sphere_in_HSE06": {"s": 0.025, "p": 0.194, "d": 0.003}, "isotropic_a_MHz": {"HSE06": -76.0, "DD-PBE0": -58.5, "r²SCAN": -71.7, "PBEsol": -48.3, "PBEsol on the mesh": -59.7}, "axial_b_MHz": {"HSE06": -20.3, "DD-PBE0": -17.6, "r²SCAN": -20.4, "PBEsol": -14.6, "PBEsol on the mesh": -15.1}, "principal_values_in_HSE06_MHz": [-117, -56.5, -54.9], "axis_of_b_in_HSE06": "-0.50 0.50 0.70"}, {"nucleus": "⁷³Ge", "count": 1, "role": "the defect's own", "place_Å": "0.94 -0.95 0.43", "from_the_nearest_atom_with_the_most_spin_Å": 2.49, "neighbours": "6 Ge at 2.47 to 2.88 Å", "spin_on_each_atom": {"HSE06": 0.059, "DD-PBE0": 0.052, "r²SCAN": 0.056, "PBEsol": 0.043, "PBEsol on the mesh": 0.049}, "spin_in_its_sphere_in_HSE06": {"p": 0.037, "d": 0.004}, "isotropic_a_MHz": {"HSE06": 3.91, "DD-PBE0": 1.94, "r²SCAN": 4.12, "PBEsol": 0.2, "PBEsol on the mesh": -1.14}, "axial_b_MHz": {"HSE06": -4.97, "DD-PBE0": -4.05, "r²SCAN": -4.79, "PBEsol": -3.11, "PBEsol on the mesh": -3.54}, "principal_values_in_HSE06_MHz": [9.5, 8.27, -6.03], "axis_of_b_in_HSE06": "0.67 -0.67 -0.33"}, {"nucleus": "⁷³Ge", "count": 1, "place_Å": "1.36 -1.37 -1.96", "from_the_nearest_atom_with_the_most_spin_Å": 3.63, "neighbours": "4 Ge at 2.43 to 2.50 Å", "spin_on_each_atom": {"HSE06": 0.066, "DD-PBE0": 0.062, "r²SCAN": 0.065, "PBEsol": 0.056, "PBEsol on the mesh": 0.055}, "spin_in_its_sphere_in_HSE06": {"s": 0.007, "p": 0.033, "d": 0.002}, "isotropic_a_MHz": {"HSE06": -23.9, "DD-PBE0": -22.6, "r²SCAN": -25.9, "PBEsol": -22.3, "PBEsol on the mesh": -20.8}, "axial_b_MHz": {"HSE06": -3.56, "DD-PBE0": -3.28, "r²SCAN": -3.56, "PBEsol": -2.82, "PBEsol on the mesh": -2.85}, "principal_values_in_HSE06_MHz": [-31.0, -20.5, -20.1], "axis_of_b_in_HSE06": "0.60 -0.60 -0.52"}, {"nucleus": "⁷³Ge", "count": 1, "place_Å": "-1.71 1.71 -2.01", "from_the_nearest_atom_with_the_most_spin_Å": 2.41, "neighbours": "4 Ge at 2.41 to 2.45 Å", "spin_on_each_atom": {"HSE06": 0.053, "DD-PBE0": 0.051, "r²SCAN": 0.05, "PBEsol": 0.047, "PBEsol on the mesh": 0.048}, "spin_in_its_sphere_in_HSE06": {"s": 0.005, "p": 0.023, "d": 0.003}, "isotropic_a_MHz": {"PBEsol": -13.8, "PBEsol on the mesh": -19.5}, "axial_b_MHz": {"HSE06": -2.76, "DD-PBE0": -2.64, "r²SCAN": -2.69, "PBEsol": -2.38, "PBEsol on the mesh": -2.32}, "principal_values_in_HSE06_MHz": [-22.7, -14.6, -14.2], "axis_of_b_in_HSE06": "0.36 -0.36 0.86"}, {"nucleus": "⁷³Ge", "count": 1, "place_Å": "2.82 -2.81 -0.54", "from_the_nearest_atom_with_the_most_spin_Å": 5.13, "neighbours": "5 Ge at 2.41 to 2.82 Å", "spin_on_each_atom": {"HSE06": 0.041, "DD-PBE0": 0.042, "r²SCAN": 0.04, "PBEsol": 0.041, "PBEsol on the mesh": 0.04}, "spin_in_its_sphere_in_HSE06": {"s": 0.005, "p": 0.015, "d": 0.003}, "isotropic_a_MHz": {"HSE06": -17.8, "DD-PBE0": -16.5, "r²SCAN": -18.5, "PBEsol": -14.9, "PBEsol on the mesh": -14.8}, "axial_b_MHz": {"HSE06": -1.8, "DD-PBE0": -1.88, "r²SCAN": -1.89, "PBEsol": -1.84, "PBEsol on the mesh": -1.79}, "principal_values_in_HSE06_MHz": [-21.4, -16.3, -15.7], "axis_of_b_in_HSE06": "0.60 -0.60 0.53"}, {"nucleus": "⁷³Ge", "count": 2, "place_Å": "-4.44 -1.27 3.84", "from_the_nearest_atom_with_the_most_spin_Å": 5.68, "neighbours": "4 Ge at 2.44 to 2.45 Å", "spin_on_each_atom": {"HSE06": 0.023, "DD-PBE0": 0.022, "r²SCAN": 0.024, "PBEsol": 0.021, "PBEsol on the mesh": 0.021}, "spin_in_its_sphere_in_HSE06": {"s": 0.004, "p": 0.013}, "isotropic_a_MHz": {"HSE06": -11.2, "DD-PBE0": -11.4, "r²SCAN": -11.7, "PBEsol": -11.6, "PBEsol on the mesh": -12.3}, "axial_b_MHz": {"HSE06": -1.31, "DD-PBE0": -1.23, "r²SCAN": -1.36, "PBEsol": -1.11, "PBEsol on the mesh": -1.08}, "principal_values_in_HSE06_MHz": [-13.9, -9.97, -9.86], "axis_of_b_in_HSE06": "0.61 0.56 -0.56"}, {"nucleus": "⁷³Ge", "count": 1, "place_Å": "4.21 -4.21 -1.92", "from_the_nearest_atom_with_the_most_spin_Å": 7.33, "neighbours": "4 Ge at 2.41 to 2.44 Å", "spin_on_each_atom": {"HSE06": 0.028, "DD-PBE0": 0.027, "r²SCAN": 0.029, "PBEsol": 0.024, "PBEsol on the mesh": 0.026}, "spin_in_its_sphere_in_HSE06": {"s": 0.003, "p": 0.014, "d": 0.001}, "isotropic_a_MHz": {"HSE06": -9.15, "DD-PBE0": -8.42, "r²SCAN": -10.0, "PBEsol": -7.75, "PBEsol on the mesh": -7.83}, "axial_b_MHz": {"HSE06": -1.52, "DD-PBE0": -1.38, "r²SCAN": -1.59, "PBEsol": -1.14, "PBEsol on the mesh": -1.32}, "principal_values_in_HSE06_MHz": [-12.2, -7.78, -7.48], "axis_of_b_in_HSE06": "-0.58 0.58 0.58"}, {"nucleus": "⁷³Ge", "count": 2, "place_Å": "-0.19 3.06 2.46", "from_the_nearest_atom_with_the_most_spin_Å": 3.39, "neighbours": "4 Ge at 2.44 to 2.46 Å", "spin_on_each_atom": {"HSE06": 0.016, "DD-PBE0": 0.017, "r²SCAN": 0.013, "PBEsol": 0.017, "PBEsol on the mesh": 0.016}, "spin_in_its_sphere_in_HSE06": {"s": 0.003, "d": 0.003}, "isotropic_a_MHz": {"HSE06": -9.74, "DD-PBE0": -8.9, "r²SCAN": -9.97, "PBEsol": -7.83, "PBEsol on the mesh": -9.79}, "axial_b_MHz": {"HSE06": -0.33, "DD-PBE0": -0.29, "r²SCAN": -0.35, "PBEsol": -0.26, "PBEsol on the mesh": -0.21}, "principal_values_in_HSE06_MHz": [-10.4, -9.66, -9.14], "axis_of_b_in_HSE06": "-0.54 0.35 0.76"}], "agreement_between_methods": {"about": "Each is against HSE06. The overlap is 1 − Σ|s − s′|/Σ(|s| + |s′|) over all atoms, and is 1 where their spins are the same. The counts and the mean are over the shells above that have a principal value of 5 MHz or more in HSE06, and the mean is of the changes' sizes, in the principal value whose axis lies nearest to that of HSE06's largest.", "DD-PBE0": {"overlap_of_the_atoms'_spins": 0.93, "shells_with_the_same_sign_of_a": "8 of 8", "same_strongest_shell": true, "mean_change_in_the_largest_principal_value_percent": 11}, "r²SCAN": {"overlap_of_the_atoms'_spins": 0.97, "shells_with_the_same_sign_of_a": "8 of 8", "same_strongest_shell": true, "mean_change_in_the_largest_principal_value_percent": 4}, "PBEsol": {"overlap_of_the_atoms'_spins": 0.84, "shells_with_the_same_sign_of_a": "8 of 8", "same_strongest_shell": true, "mean_change_in_the_largest_principal_value_percent": 22}}, "host_crystal": {"space_group": "Fd-3m", "primitive_cell_Å": ["0.0000 2.8289 -2.8289", "-2.8285 -2.8288 0.0000", "0.0000 2.8289 2.8289"], "supercell_matrix": [[3, 6, 3], [3, 0, 3], [3, 0, -3]], "nearest_image_Å": 17}, "run_times": ["a rough start in PBEsol or PBEsol+U, an HSE06 relaxation, and the couplings in HSE06 and then in the three other methods, and in PBEsol on a mesh, in VASP (217 atoms): 6,362 s on 32 vCPUs (AMD EPYC)."]}